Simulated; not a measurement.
{"title": "A matched pair for the selective deposition of HfO₂: HfCl₄, with SiMe(NMe₂)₃ as the inhibitor, on Cu(111) and on SiO₂", "precursor": "HfCl₄ [hafnium tetrachloride]", "inhibitor": "SiMe(NMe₂)₃ [tris(dimethylamino)(methyl)silane]", "series": ["Selective deposition: HfCl₄ [hafnium tetrachloride], after each inhibitor, on two surfaces. The first is bare Cu(111), and the second is amorphous SiO₂ with 4.1 OH per nm²"], "method": "Plane-wave PAW DFT, on periodic slabs. Learned potentials quenched any glass and proposed the poses and paths, and r²SCAN+rVV10 refined the lowest, so it gives the structures, bond lengths and charges. The other functionals' energies are single points on those structures, with hybrids only where the slab has a gap. A lower pose or path may exist, and only a few sorts of first reaction were searched. On a layer those were up to three sorts at what is left of the surface, and one attack on the inhibitor.", "known_errors": "Such calculations failed our test of whether they predict a measured selectivity. A kinetic rule, which we fixed beforehand, turned their energies into a call of growth on one surface, on the other, or with no selectivity. It was right for 22 of 50 published cases (44%), where always saying “no selectivity” is right for 25. Of the 25 selective cases it got 6 and had 3 backwards, and it called 9 of the other 25 selective. Where all the functionals agreed it was right for 19 of 38. On 24 further cases it got 11, as does that same guess. This tests the slabs, the energies and that rule together, and says nothing of any one energy's accuracy. The simpler comparisons of rates that are given here weren't tested themselves, and neither they nor the methods' agreement should be read as a forecast of whether or where a film grows. Each surface is one small, ideal patch, which is taken to stay as it is. A rate is that of the most reactive site that was found, however scarce, so a face with few such sites can seem as reactive as one with many. Steps, grain boundaries, dirt, later reactions, the precursor's decomposition in the gas and the growth of nuclei are left out, so a ratio of first steps' rates isn't a film's selectivity. This method's transition states missed our check against measurements: r²SCAN+rVV10 put 18 of 19, mostly of small molecules on silicon and metals, lower against the gas than experiments do, and was off by 0.38 eV on average (76% of their mean size, or 3.7 decades in a rate at 250 °C), and rev-vdW-DF2 by 0.30 eV (59%). A second check judged r²SCAN+rVV10's mean errors by pass marks that we fixed beforehand. Its measurements are mostly of small molecules, and its desorptions mostly of weakly bound ones, near 200 K. The 55 free-energy barriers to desorption from metals were 22% off, mostly too high, which passes, but is no better than guessing one value for all (rev-vdW-DF2 was 30% off, mostly too low, and misses). Without Au and Ag r²SCAN+rVV10's error is 32%, which would miss. The 31 on bare oxides and graphite were 18% off, which passes (rev-vdW-DF2 was 29% off, and misses). The 20 prefactors of desorption were 1.5 decades off, mostly too high, which only just passes, but is no better than guessing one value for all. The 16 free-energy barriers to a first reaction on metals were 26% off, mostly too low, which misses (rev-vdW-DF2 was 26% off, mostly too low, and misses). The 14 free-energy barriers to a layer's decomposition on metals were 51% off, mostly too high, which misses, and is no better than guessing one value for all (rev-vdW-DF2 was 50% off, and misses). The worst was four times too high, in a perfect layer that left its fragments no free site, and 3 more layers gave no value. The 10 chances that a precursor reacts at a collision were 4.2 decades off, too high in 8, which misses, and is no better than guessing one value for all (rev-vdW-DF2 was 4.0 decades off, too high in 8, and misses). About half of those references are our estimates from the dose that saturates a face, whereas the calculation is for its best site. The 12 chances that H₂ or CH₄ reacts at a collision with a metal were 1.6 decades off, too high in 12, which passes (rev-vdW-DF2 was 1.0 decades off, too high in 10, and passes). The 43 full layers' densities were 27% off, which misses. On metals the outcome was right for 42 of 43 molecules that react on heating, and 18 of 27 that leave whole, which misses. Another 5 of its slowest cases hadn't ended. No rate was checked for a precursor of Mo, Ru or Hf, on a native oxide, or for any precursor on a layer. The SiO₂ slab isn't in its lowest form. The values here count from the slab as it was prepared, unless they say otherwise.", "definitions": "Energies are electronic ones, in eV, with no zero-point term. A binding energy, a top and a reaction energy count from the surface and the molecule apart, and are negative where they lie lower. A reaction's top is its highest saddle, or what stands in for one, and its products may lie higher still. Its barrier is that top above the whole molecule's bound state, as it's given. No barrier was searched between that state and the gas or a path's start, so the desorption barrier is taken as the binding's size. A reaction's values are those of the site where its path was followed, and its product may lie lower at another. A table of the fastest reaction's rates takes each method's own fastest at each temperature. But on a layer each reaction's way in from the gas was followed too, and gives the top where it's the harder step. A layer's loss counts from the intact layer, with any co-reactant apart. It's that of one of the better-held molecules, so a weaker one may go sooner, and the last ones later. A method that has no value for it is given r²SCAN+rVV10's in the fates. Those and the uptakes are a freshly dosed layer's, before any co-reactant. A star marks what is bound to the surface, and ·H a molecule or ligand that has taken up a hydrogen.", "rates": {"about": "Rates are by transition-state theory, from each named method's energies on r²SCAN+rVV10's structures, with a value for each temperature. The spread is the range of the methods' logarithms. rev-vdW-DF2 and optB88-vdW are close kin, so their agreement shows little. Gases are ideal, with their translation, rigid rotation, symmetry number and spin. Calculated vibrations are r²SCAN+rVV10's harmonic ones, of the whole molecule and of the surface's light atoms that it engages. A small imaginary one counts as real, and any under 50 cm⁻¹ is raised to that. Vibrations from the clean face are r²SCAN+rVV10's harmonic ones for the same sort of state without the inhibitor, so they leave out any entropy that crowding takes. Estimated vibrations come from a rule of ours, which turns a gas's rigid motions into soft vibrations and is fitted to calculated ones, so their prefactors are only typical ones. On 919 calculated states, most of them outside that fit, it misses the free energy's thermal part by 12% on average (about 13-fold in a rate at 280 °C), and by far more with bulky ligands, so it's shifted to match a like calculated state where there is one. Every site is taken to cover 0.2 nm², to match the calculated one, to ignore its neighbours and to trap each molecule that strikes it while it's empty. Desorption follows from that by detailed balance. “At once” marks a constant over kT/h, about 10¹³ s⁻¹, where this theory fails and no spread is given. A reaction's rate is how fast an unreacted site is converted for good, if that were its only reaction. A product can fall back until its by-product leaves, or until a further step uses it up, which is assumed to take a second. Only the time that a site spends unreacted is counted, so a rate can exceed that step's. A layer's group that leaves as a molecule counts as lost only once it's in the gas. An H atom that splits off an arriving molecule on a metal is assumed not to return. The rate includes the wait for a molecule, so it can't exceed the collisions, and methods that all reach that limit may still differ on the barrier. Tunnelling, other conformers and a weakly bound molecule's free gliding are left out, so the spread isn't the whole error. These are single steps on an ideal face, and not rates of growth.", "celsius": [150, 250, 350], "pressures_Pa": {"precursor": 10, "inhibitor": 100}}, "surfaces": {"Cu(111)": {"is": "bare Cu(111)", "work_function_eV": {"r²SCAN+rVV10": 4.93}}, "SiO₂": {"is": "amorphous SiO₂ with 4.1 OH per nm²", "note": "This is one patch of 1.5 nm² of one glass, whose sites differ from each other and from other patches'. It has strained small rings, and hollows about 5 Å deep.", "slab's_band_edges_from_the_vacuum_eV": {"r²SCAN+rVV10": {"highest_filled": -8.15, "lowest_empty": -1.93}, "HSE06-D3(BJ)": {"highest_filled": -9.09, "lowest_empty": -1.75}}}}, "precursor_on_the_clean_surfaces": {"Cu(111)": {"cell": "0.88 nm², 64 atoms before the gas, 4×4 k-points and 510 eV", "whole_molecule": {"held_by": "4 bonds between its Hf and the face's Cu and 3 bonds between its Cl and the face's Cu", "shortest_distances_Å": {"its Hf to the face's Cu": 2.51, "its Cl to the face's Cu": 2.43}, "its_most_stretched_bond": "Hf–Cl, by 8%", "bader_charge_of_the_bound_molecule_e": -0.3, "binding_energy_eV": {"r²SCAN+rVV10": -1.24, "rev-vdW-DF2": -0.72, "optB88-vdW": -0.78, "spread": "0.52 eV (42%)"}, "vibrations": "calculated", "desorption": {"log10_prefactor_per_second_at_250_C": 16.5, "log10_rate_constant_per_second": {"r²SCAN+rVV10": [3.0, 5.6, 7.4], "rev-vdW-DF2": [9.2, 10.6, 11.6], "optB88-vdW": [8.5, 10.1, 11.1], "spread": [6.2, 5.0, 4.2]}}}, "fastest_reaction_by_r²SCAN+rVV10_at_250_C": {"equation": "HfCl₄ → HfCl₃* + Cl*", "doubts": ["Some of these results are doubtful; see the notes after them."], "sort": "scission of its Hf–Cl bond", "lengths_at_its_top_Å": {"Hf–Cl, parting": 2.95}, "bader_charge_of_the_gas's_atoms_at_its_end_e": -0.21, "barrier_eV": {"r²SCAN+rVV10": 0.13, "rev-vdW-DF2": 0.08, "optB88-vdW": 0.08, "spread": "0.05 eV (38%)"}, "top_eV": {"r²SCAN+rVV10": -1.11, "rev-vdW-DF2": -0.64, "optB88-vdW": -0.7, "spread": "0.47 eV (42%)"}, "reaction_energy_eV": {"r²SCAN+rVV10": -1.19, "rev-vdW-DF2": -0.71, "optB88-vdW": -0.77, "spread": "0.48 eV (40%)"}, "vibrations": "calculated", "log10_prefactor_per_second_at_250_C": 12.8, "notes_on_the_results": {"doubts": ["By r²SCAN+rVV10 at 250 °C its product mostly falls back, so its rate rests on the assumed further step, and would be higher if that is quicker, as when its parts move apart on the metal or one of them desorbs."]}}, "log10_rate_of_the_fastest_reaction_per_site_per_second": {"r²SCAN+rVV10": [0.0, -1.4, -3.1], "rev-vdW-DF2": [-4.6, -6.1, -7.0], "optB88-vdW": [-3.9, -5.5, -6.5], "spread": [4.6, 4.7, 3.9]}}, "SiO₂": {"cell": "1.45 nm², 101 atoms before the gas, 1×1 k-points and 540 eV", "whole_molecule": {"held_by": "2 bonds between its Hf and the face's O and 2 hydrogen bonds between its Cl and the face's H", "shortest_distances_Å": {"its Hf to the face's O": 2.32, "its Cl to the face's H": 2.36}, "its_most_stretched_bond": "Hf–Cl, by 6%", "bader_charge_of_the_bound_molecule_e": -0.04, "binding_energy_eV": {"r²SCAN+rVV10": -1.32, "rev-vdW-DF2": -1.03, "optB88-vdW": -1.28, "HSE06-D3(BJ)": -1.36, "ωB97M-V": -1.44, "spread": "0.41 eV (31%)"}, "vibrations": "calculated", "desorption": {"log10_prefactor_per_second_at_250_C": 17.4, "log10_rate_constant_per_second": {"r²SCAN+rVV10": [3.0, 5.7, 7.6], "rev-vdW-DF2": [6.4, 8.5, 9.9], "optB88-vdW": [3.5, 6.2, 8.0], "HSE06-D3(BJ)": [2.5, 5.4, 7.3], "ωB97M-V": [1.6, 4.6, 6.7], "spread": [4.8, 3.9, 3.2]}}}, "fastest_reaction_by_r²SCAN+rVV10_at_250_C": {"equation": "O–H* + HfCl₄ → O–HfCl₃* + HCl", "sort": "exchange of its Cl with the face's O–H", "lengths_at_its_top_Å": {"O–H, parting": 1.39, "H–Cl, forming": 1.43, "Hf–O, forming": 2.1}, "barrier_eV": {"r²SCAN+rVV10": 0.59, "rev-vdW-DF2": 0.57, "optB88-vdW": 0.59, "HSE06-D3(BJ)": 0.63, "ωB97M-V": 0.72, "spread": "0.15 eV (25%)"}, "top_eV": {"r²SCAN+rVV10": -0.73, "rev-vdW-DF2": -0.47, "optB88-vdW": -0.69, "HSE06-D3(BJ)": -0.73, "ωB97M-V": -0.72, "spread": "0.26 eV (36%)"}, "reaction_energy_with_the_by_product_in_the_gas_eV": {"r²SCAN+rVV10": -0.56, "rev-vdW-DF2": -0.43, "optB88-vdW": -0.59, "HSE06-D3(BJ)": -0.66, "ωB97M-V": -0.67, "spread": "0.24 eV (43%)"}, "desorption_barrier_of_the_by_product_eV": {"r²SCAN+rVV10": 0.5, "rev-vdW-DF2": 0.4, "optB88-vdW": 0.49, "HSE06-D3(BJ)": 0.43, "ωB97M-V": 0.49, "spread": "0.10 eV (20%)"}, "vibrations": "calculated", "log10_prefactor_per_second_at_250_C": 12.5}, "log10_rate_of_the_fastest_reaction_per_site_per_second": {"r²SCAN+rVV10": [4.2, 4.1, 4.0], "rev-vdW-DF2": [4.1, 3.7, 3.1], "optB88-vdW": [4.2, 4.1, 4.0], "HSE06-D3(BJ)": [4.2, 4.1, 4.0], "ωB97M-V": [4.1, 4.1, 4.0], "spread": [0.1, 0.4, 0.9]}}}, "inhibitor_on_the_clean_surfaces": {"Cu(111)": {"cell": "0.88 nm², 64 atoms before the gas, 4×4 k-points and 510 eV", "whole_molecule": {"held_by": "no bond or hydrogen bond, going by distances", "shortest_distances_Å": {"its N to the face's Cu": 2.34}, "its_most_stretched_bond": "Si–N, by 4%", "bader_charge_of_the_bound_molecule_e": 0.01, "binding_energy_eV": {"r²SCAN+rVV10": -1.0, "rev-vdW-DF2": -0.6, "optB88-vdW": -0.78, "spread": "0.40 eV (40%)"}, "vibrations": "calculated", "desorption": {"log10_prefactor_per_second_at_250_C": 20.3, "log10_rate_constant_per_second": {"r²SCAN+rVV10": [9.4, 11.5, 12.9], "rev-vdW-DF2": ["at once", "at once", "at once"], "optB88-vdW": [12.0, "at once", "at once"]}}}, "fastest_reaction_by_r²SCAN+rVV10_at_250_C": {"equation": "SiMe(NMe₂)₃ → C₇H₂₀N₃Si* + H*, by C–H scission", "doubts": ["Some of these results are doubtful; see the notes after them."], "sort": "scission of one of its C–H bonds", "lengths_at_its_top_Å": {"C–H, parting": 2.09}, "bader_charge_of_the_gas's_atoms_at_its_end_e": -0.32, "barrier_eV": {"r²SCAN+rVV10": 0.91, "rev-vdW-DF2": 0.74, "optB88-vdW": 0.79, "spread": "0.17 eV (19%)"}, "top_eV": {"r²SCAN+rVV10": -0.1, "rev-vdW-DF2": 0.14, "optB88-vdW": 0.01, "spread": "0.24 eV (240%)"}, "reaction_energy_eV": {"r²SCAN+rVV10": -0.56, "rev-vdW-DF2": -0.19, "optB88-vdW": -0.33, "spread": "0.37 eV (66%)"}, "vibrations": "calculated", "log10_prefactor_per_second_at_250_C": 14.6, "notes_on_the_results": {"doubts": ["By r²SCAN+rVV10 at 250 °C its H could return within a second, so its rate holds only if that H is carried off."]}}, "log10_rate_of_the_fastest_reaction_per_site_per_second": {"r²SCAN+rVV10": [1.3, 0.9, 0.7], "rev-vdW-DF2": [-1.5, -1.4, -1.2], "optB88-vdW": [0.1, -0.1, -0.2], "spread": [2.8, 2.3, 1.9]}, "other_reactions": [{"equation": "SiMe(NMe₂)₃ → SiMe(NMe₂)₂* + NMe₂*", "doubts": ["Some of these results are doubtful; see the notes after them."], "r²SCAN+rVV10": {"top_eV": 0.48, "reaction_energy_eV": -0.68}, "notes_on_the_results": {"doubts": ["At 250 °C its product mostly falls back.", "On its path the molecule comes near its periodic image, so the values include that contact.", "Its reaction energy is that of a lower form of the product, to which no way was calculated."]}}]}, "SiO₂": {"cell": "1.45 nm², 101 atoms before the gas, 1×1 k-points and 540 eV", "whole_molecule": {"held_by": "2 hydrogen bonds between its N and the face's H", "shortest_distances_Å": {"its N to the face's H": 1.64}, "bader_charge_of_the_bound_molecule_e": 0.17, "binding_energy_eV": {"r²SCAN+rVV10": -1.27, "rev-vdW-DF2": -1.18, "optB88-vdW": -1.46, "HSE06-D3(BJ)": -1.28, "ωB97M-V": -1.21, "spread": "0.28 eV (22%)"}, "vibrations": "calculated", "desorption": {"log10_prefactor_per_second_at_250_C": 20.4, "log10_rate_constant_per_second": {"r²SCAN+rVV10": [6.4, 9.1, 10.9], "rev-vdW-DF2": [7.4, 9.9, 11.6], "optB88-vdW": [4.1, 7.2, 9.3], "HSE06-D3(BJ)": [6.3, 9.0, 10.8], "ωB97M-V": [7.1, 9.7, 11.4], "spread": [3.3, 2.7, 2.3]}}}, "fastest_reaction_by_r²SCAN+rVV10_at_250_C": {"equation": "O–H* + SiMe(NMe₂)₃ → O–SiMe(NMe₂)₂* + HNMe₂", "sort": "exchange of its NMe₂ with the face's O–H", "lengths_at_its_top_Å": {"O–H, parting": 2.11, "H–N, forming": 1.02, "Si–O, forming": 2.09}, "barrier_eV": {"r²SCAN+rVV10": 0.77, "rev-vdW-DF2": 0.76, "optB88-vdW": 0.68, "HSE06-D3(BJ)": 0.81, "ωB97M-V": 0.65, "spread": "0.16 eV (21%)"}, "top_eV": {"r²SCAN+rVV10": -0.5, "rev-vdW-DF2": -0.43, "optB88-vdW": -0.78, "HSE06-D3(BJ)": -0.46, "ωB97M-V": -0.56, "spread": "0.35 eV (70%)"}, "desorption_barrier_of_the_by_product_eV": {"r²SCAN+rVV10": 0.29, "rev-vdW-DF2": 0.19, "optB88-vdW": 0.32, "HSE06-D3(BJ)": 0.25, "ωB97M-V": 0.32, "spread": "0.13 eV (45%)"}, "vibrations": "calculated", "log10_prefactor_per_second_at_250_C": 12.1}, "log10_rate_of_the_fastest_reaction_per_site_per_second": {"r²SCAN+rVV10": [-0.3, -0.7], "rev-vdW-DF2": [0.6, -1.0, -1.3], "optB88-vdW": [3.6, 2.4, 1.5], "HSE06-D3(BJ)": [1.5, -0.6, -1.0], "ωB97M-V": [1.2, 0.3, -0.2]}, "other_reactions": [{"equation": "SiMe(NMe₂)₃ → SiC₇H₂₁N₃(H)*, with what it took from the face in brackets", "r²SCAN+rVV10": {"top_eV": -0.99, "reaction_energy_eV": -1.45}, "notes_on_the_results": {"doubts": ["At 250 °C its product mostly falls back."]}}]}}, "inhibitor_layers": {"Cu(111)": {"form": "a layer of SiC₇H₂₀N₃ from SiMe(NMe₂)₃, held by C–Cu bonds (SiMe(NMe₂)₃ → SiC₇H₂₀N₃* + ½ H₂)", "molecules_in_the_cell": 3, "molecules_per_nm2": 2.0, "height_Å": 7.4, "bonds_to_the_face": {"C–Cu": {"for_each_molecule": 1.0, "mean_Å": 2.09}}, "share_of_the_face_hidden_from_above": 0.94, "widest_opening_from_above_Å": 1.5, "widest_opening_with_one_missing_Å": 6.4, "energy_of_adding_the_first_eV": {"r²SCAN+rVV10": -0.23, "rev-vdW-DF2": 0.24, "optB88-vdW": 0.15, "spread": "0.47 eV (204%)"}, "notes_on_the_results": {"doubts": ["By r²SCAN+rVV10 this form wouldn't be taken up in 100 s at 100 Pa and then stay for a second, between 100 and 300 °C, so the layer may not form.", "At 200 °C, with the inhibitor at 100 Pa and what it gives off at 0.1 Pa, this layer's free energy is about 1.2 eV a cell above that of the clean face, by r²SCAN+rVV10 and a lone molecule's thermal terms. So it would fill only with more of the inhibitor, or less of that gas."]}}, "SiO₂": {"form": "a layer of SiC₅H₁₅N₂ from SiMe(NMe₂)₃, held by Si–O bonds, in place of some of the face's H (SiMe(NMe₂)₃ + H* → SiC₅H₁₅N₂* + C₂H₇N)", "molecules_in_the_cell": 2, "molecules_per_nm2": 1.4, "height_Å": 4.0, "bonds_to_the_face": {"Si–O": {"for_each_molecule": 1.0, "mean_Å": 1.65}}, "hydrogen_bonds": {"the face's O–H to its N": {"for_each_molecule": 0.5, "mean_Å": 1.71}}, "share_of_the_face_hidden_from_above": 0.59, "widest_opening_from_above_Å": 4.5, "widest_opening_with_one_missing_Å": 8.2, "face's_protons_left_in_the_cell": {"O–H": 4}, "energy_of_adding_the_first_eV": {"r²SCAN+rVV10": -1.49, "rev-vdW-DF2": -1.37, "optB88-vdW": -1.59, "HSE06-D3(BJ)": -1.5, "ωB97M-V": -1.46, "spread": "0.22 eV (15%)"}, "loss_by_heat": {"equation": "C₅H₁₅N₂Si* + H* → CH₄ + C₄H₁₂N₂Si*", "doubts": ["Some of these results are doubtful; see the notes after them."], "top_eV": {"r²SCAN+rVV10": 2.74, "rev-vdW-DF2": 2.59, "optB88-vdW": 2.55, "HSE06-D3(BJ)": 2.89, "ωB97M-V": 2.72, "spread": "0.34 eV (12%)"}, "vibrations": "calculated", "log10_rate_per_molecule_per_second": {"r²SCAN+rVV10": [-18.8, -12.5, -8.3], "rev-vdW-DF2": [-17.0, -11.1, -7.1], "optB88-vdW": [-16.6, -10.7, -6.8], "HSE06-D3(BJ)": [-20.6, -14.0, -9.5], "ωB97M-V": [-18.6, -12.3, -8.1], "spread": [4.0, 3.3, 2.7]}, "notes_on_the_results": {"doubts": ["Its saddle is very loose, or another motion's."]}}}}, "precursor_on_a_full_layer": {"Cu(111)": "It wasn't calculated, since this layer isn't shown to stay at any of these temperatures, by any of the methods.", "SiO₂": {"cell": "1.45 nm², with 145 atoms in the slab and its layer, 1×1 k-points and a cutoff of 540 eV", "whole_molecule": {"held_by": "bonding of its Hf to the face's O", "shortest_distances_Å": {"its Hf to the face's O": 2.35}, "height_of_its_Hf_above_the_undisturbed_layer's_highest_heavy_atom_Å": -1.6, "bader_charge_of_the_bound_molecule_e": -0.02, "binding_energy_eV": {"r²SCAN+rVV10": -0.85, "rev-vdW-DF2": -0.62, "optB88-vdW": -0.9, "HSE06-D3(BJ)": -0.88, "ωB97M-V": -0.95, "spread": "0.33 eV (39%)"}, "vibrations": "estimated", "desorption": {"log10_prefactor_per_second_at_250_C": 17.2, "log10_rate_constant_per_second": {"r²SCAN+rVV10": [7.6, 9.4, 10.7], "rev-vdW-DF2": [10.4, 11.7, 12.6], "optB88-vdW": [7.0, 9.0, 10.3], "HSE06-D3(BJ)": [7.2, 9.2, 10.4], "ωB97M-V": [6.5, 8.5, 9.9], "spread": [3.9, 3.2, 2.7]}}}, "fastest_reaction_by_r²SCAN+rVV10_at_250_C": {"equation": "O–H* + HfCl₄ → O–HfCl₃* + HCl", "sort": "exchange of its Cl with the face's O–H", "lengths_at_its_top_Å": {"O–H, parting": 2.27, "H–Cl, forming": 1.3, "Hf–O, forming": 2.02}, "barrier_eV": {"r²SCAN+rVV10": 0.75, "rev-vdW-DF2": 0.74, "optB88-vdW": 0.7, "HSE06-D3(BJ)": 0.73, "ωB97M-V": 0.71, "spread": "0.05 eV (7%)"}, "top_eV": {"r²SCAN+rVV10": -0.1, "rev-vdW-DF2": 0.12, "optB88-vdW": -0.2, "HSE06-D3(BJ)": -0.15, "ωB97M-V": -0.24, "spread": "0.36 eV (360%)"}, "reaction_energy_with_the_by_product_in_the_gas_eV": {"r²SCAN+rVV10": 0.2, "rev-vdW-DF2": 0.33, "optB88-vdW": 0.09, "HSE06-D3(BJ)": 0.07, "ωB97M-V": 0.08, "spread": "0.26 eV (130%)"}, "desorption_barrier_of_the_by_product_eV": {"r²SCAN+rVV10": 0.33, "rev-vdW-DF2": 0.24, "optB88-vdW": 0.32, "HSE06-D3(BJ)": 0.24, "ωB97M-V": 0.31, "spread": "0.09 eV (27%)"}, "vibrations": "calculated and from the clean face and estimated", "log10_prefactor_per_second_at_250_C": 13.1}, "log10_rate_of_the_fastest_reaction_per_site_per_second": {"r²SCAN+rVV10": [0.3, 0.3, 0.3], "rev-vdW-DF2": [-1.9, -1.5, -1.3], "optB88-vdW": [1.5, 1.3, 1.2], "HSE06-D3(BJ)": [1.2, 1.0, 0.8], "ωB97M-V": [1.7, 1.4, 1.2], "spread": [3.6, 2.9, 2.5]}, "other_reactions": [{"equation": "O–[C₅H₁₅N₂Si]* + HfCl₄ → O–HfCl₃* + [C₅H₁₅N₂Si]Cl, where the inhibitor's group is in square brackets", "doubts": ["Some of these results are doubtful; see the notes after them."], "r²SCAN+rVV10": {"top_eV": 0.63, "reaction_energy_with_the_by_product_in_the_gas_eV": -0.22}, "notes_on_the_results": {"doubts": ["Its saddle wasn't followed down to the reactants and the products.", "Other bonds changed too, or an inhibitor was pushed up, and the energies include that."]}}]}}, "precursor_on_a_layer_with_one_molecule_missing": {"Cu(111)": "It wasn't calculated, since this layer isn't shown to stay at any of these temperatures, by any of the methods.", "SiO₂": {"cell": "1.45 nm², with 123 atoms in the slab and its layer, 1×1 k-points and a cutoff of 540 eV", "whole_molecule": {"held_by": "bonding of its Hf to the face's O and hydrogen bonding of its Cl to the face's H", "shortest_distances_Å": {"its Cl to the face's H": 2.32, "its Hf to the face's O": 2.33}, "height_of_its_Hf_above_the_undisturbed_layer's_highest_heavy_atom_Å": -1.6, "bader_charge_of_the_bound_molecule_e": -0.05, "binding_energy_eV": {"r²SCAN+rVV10": -1.48, "rev-vdW-DF2": -1.19, "optB88-vdW": -1.46, "HSE06-D3(BJ)": -1.54, "ωB97M-V": -1.58, "spread": "0.39 eV (26%)"}, "vibrations": "estimated", "desorption": {"log10_prefactor_per_second_at_250_C": 18.0, "log10_rate_constant_per_second": {"r²SCAN+rVV10": [0.4, 3.8, 6.0], "rev-vdW-DF2": [3.9, 6.6, 8.4], "optB88-vdW": [0.6, 3.9, 6.2], "HSE06-D3(BJ)": [-0.3, 3.2, 5.6], "ωB97M-V": [-0.9, 2.7, 5.2], "spread": [4.8, 3.9, 3.2]}}}, "fastest_reaction_by_r²SCAN+rVV10_at_250_C": {"equation": "O–H* + HfCl₄ → O–HfCl₃* + HCl", "sort": "exchange of its Cl with the face's O–H", "lengths_at_its_top_Å": {"O–H, parting": 1.39, "H–Cl, forming": 1.44, "Hf–O, forming": 2.09}, "barrier_eV": {"r²SCAN+rVV10": 0.6, "rev-vdW-DF2": 0.59, "optB88-vdW": 0.6, "HSE06-D3(BJ)": 0.64, "ωB97M-V": 0.74, "spread": "0.15 eV (25%)"}, "top_eV": {"r²SCAN+rVV10": -0.88, "rev-vdW-DF2": -0.6, "optB88-vdW": -0.86, "HSE06-D3(BJ)": -0.9, "ωB97M-V": -0.85, "spread": "0.30 eV (34%)"}, "reaction_energy_with_the_by_product_in_the_gas_eV": {"r²SCAN+rVV10": -0.68, "rev-vdW-DF2": -0.53, "optB88-vdW": -0.72, "HSE06-D3(BJ)": -0.79, "ωB97M-V": -0.78, "spread": "0.26 eV (38%)"}, "desorption_barrier_of_the_by_product_eV": {"r²SCAN+rVV10": 0.52, "rev-vdW-DF2": 0.41, "optB88-vdW": 0.51, "HSE06-D3(BJ)": 0.45, "ωB97M-V": 0.5, "spread": "0.11 eV (21%)"}, "vibrations": "calculated and from the clean face and estimated", "log10_prefactor_per_second_at_250_C": 13.1}, "log10_rate_of_the_fastest_reaction_per_site_per_second": {"r²SCAN+rVV10": [4.1, 4.1, 4.1], "rev-vdW-DF2": [4.2, 4.1, 3.8], "optB88-vdW": [4.1, 4.1, 4.1], "HSE06-D3(BJ)": [4.1, 4.1, 4.1], "ωB97M-V": [4.0, 4.1, 4.1], "spread": [0.2, 0.0, 0.3]}, "other_reactions": [{"equation": "O–[C₅H₁₅N₂Si]* + HfCl₄ → O–HfCl₃* + [C₅H₁₅N₂Si]Cl, where the inhibitor's group is in square brackets", "r²SCAN+rVV10": {"top_eV": 0.39, "reaction_energy_with_the_by_product_in_the_gas_eV": 0.58}}]}}, "comparison": {"about": "These are calculated steps on ideal slabs, and no forecast of whether or where a film grows, even where the methods agree. A rule that we built on such steps called 22 of 50 published cases of selective deposition rightly (44%), where always saying “no selectivity” gets 25. What follows comes from the same states as the rates above. The precursor's uptake is how often an empty site gains it for at least a second. Where the bound molecule stays that long, every collision is assumed to count, less any that a calculated saddle before that state turns back. Otherwise it's the collisions times the chance of its likeliest reaction that leaves its central atom there. It has a range where a product can fall back or carry that atom off, or where the whole molecule, if it ignored its neighbours, would fill most sites but leaves within a second, as the further step that uses that state up takes a second or no time. Where r²SCAN+rVV10 has a by-product leave within that second, its calculated exit is the further step, and gives no range. By our own criterion the inhibitor stays where a lone molecule takes the layer's form within 100 s at 100 Pa, and then can't return to the gas within a second. A form that loses an H to a metal, or an acidic one to a bare metallic nitride's N or a metal's adsorbed O (whose hop to the metal is assumed), stays instead unless it's over 0.2 eV uphill in free energy, with that H adsorbed or gone as H₂ at 0.1 Pa, and always where we lack the H's energy. The layer is then taken to be complete, unless heat removes one of its molecules, or takes one over the top of a scission on a metal (other than a β hydrogen's), within a second, which may only thin it, and the precursor then has no rate. Nor has it where a form that wouldn't last crosses such a top, or loses one of two fragments other than H, sooner than it returns to the gas. Otherwise, where no form stays the surface is taken to be clean, though a few molecules may still break there, and where only another form does, whose layer wasn't calculated, the precursor has no rate. A layer is full by our own cut-off on what a further molecule gains, and a missing molecule's site is as it was before the inhibitor came. Further bonds, cross-links and reactions of a molecule's leftover ligands are left out, and only a few sorts of loss were searched. A form that has given off a by-product is assumed not to return, though on a hydroxylated oxide it might, by taking a neighbouring OH's proton.", "the_inhibitor's_fate": {"Cu(111)": {"r²SCAN+rVV10": ["doesn't stay", "doesn't stay", "doesn't stay"], "rev-vdW-DF2": ["doesn't stay", "doesn't stay", "doesn't stay"], "optB88-vdW": ["doesn't stay", "doesn't stay", "doesn't stay"]}, "SiO₂": {"r²SCAN+rVV10": ["stays", "stays", "stays"], "rev-vdW-DF2": ["stays", "stays", "stays"], "optB88-vdW": ["stays", "stays", "stays"], "HSE06-D3(BJ)": ["stays", "stays", "stays"], "ωB97M-V": ["stays", "stays", "stays"]}}, "log10_of_the_precursor's_uptake_on_Cu(111)_over_that_on_SiO₂": {"without the inhibitor": {"r²SCAN+rVV10": ["-3.0 to 0.0", "-5.5 to 0.0", "-7.1 to 0.0"], "rev-vdW-DF2": ["-8.7 to 0.1", "-9.8 to 0.4", "-10.1 to 0.9"], "optB88-vdW": ["-8.1 to 0.0", "-9.6 to 0.0", "-10.5 to 0.0"], "spread": [5.7, 4.3, 3.4]}}, "at_250_C": {"the inhibitor": "By r²SCAN+rVV10, on Cu(111) the inhibitor doesn't stay, and on SiO₂ it stays. On SiO₂ one more molecule would still lower the free energy, by up to 0.8 eV, so a real layer may be denser, and may block better. On SiO₂ each of its molecules keeps a reactive group on its Si, whose further reactions are left out. On SiO₂ no rate is given for the layer's loss by H₂O.", "without the inhibitor": "By r²SCAN+rVV10, on Cu(111) the precursor is taken up by reacting (HfCl₄ → HfCl₃* + Cl*), at about 10^-1 s⁻¹, or at about 10^4 s⁻¹ if that product, which can fall back, is used up at once. On SiO₂ the precursor is taken up by reacting (O–H* + HfCl₄ → O–HfCl₃* + HCl), at about 10^4 s⁻¹. Its calculated uptake is left undecided between the two by all 3 methods."}}, "run_times": {"about": "Measured hours of all the calculations that this pair draws on, most of which other records share. A card is a GPU.", "programs": ["dft", "dft", "PET-MAD-S 1.6.0", "simple-dftd3 1.7"], "r²SCAN+rVV10": {"core_hours": 936.15}, "rev-vdW-DF2": {"core_hours": 68.62}, "optB88-vdW": {"core_hours": 77.81}, "HSE06-D3(BJ)": {"core_hours": 47.58, "card_hours": 0.03}, "ωB97M-V": {"core_hours": 187.12, "card_hours": 0.07}, "searches, and other runs": {"core_hours": 316.66, "card_hours": 0.14}}}